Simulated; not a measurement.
{"step": "SiF* + H* → HF* + Si*", "face": "Ir(100)", "about": "Part of a network of reactions for the thermal atomic layer deposition of Ir on itself. The slab was cut from the crystal at rev-vdW-DF2's lattice (a = 3.859 Å), and is 7.7 Å thick, with its lowest 60% of atoms held. In rev-vdW-DF2 its surface energy is 22% above that of the lowest face that was tried, (111). In rev-vdW-DF2's tests of this slab with Cl, CO and an adatom, a finer k-mesh than the energies' moved an energy of adsorption by up to 0.009 eV (0.5%), a wider cell (where the site was the same) by 0.02 eV (0.9%), and more held layers by 0.06 eV (3.3%), where the percentages are of those energies' mean size. This face is as it was cut. A real clean Ir(100) takes on a denser, nearly hexagonal top layer, which many adsorbates undo, and which wasn't calculated.", "method": "Plane-wave PAW DFT in our DFT code. rev-vdW-DF2 made the structures and vibrations, from starts that learned potentials proposed, and r²SCAN+rVV10, optB88-vdW and RPBE are single points on those structures. optB88-vdW is close kin to rev-vdW-DF2, so their agreement shows little, and RPBE has no dispersion, so it binds large fragments too weakly. A star marks what is adsorbed. Each fragment is alone in its cell on a clean face, where a film that grows is crowded and rough. Energies are electronic, with no zero-point energy unless they say so. The slab is Ir80, with its lowest 48 atoms held, in a cell of 1.19 nm² by 25 Å, with a dipole correction. Its k-mesh is 2×2 shifted for structures and 3×3 shifted for energies, which are extrapolated from a Gaussian smearing of 0.2 eV. Each energy had a search for lower electronic states. rev-vdW-DF2's also tested for a magnet, and the other methods have spin only where it found one. Wavenumbers are with the slab held still, so by the reduced mass the stretch of a bond to one of its atoms is too low, by up to about half where that atom is much the lighter. Reactants and products are each at their lowest found, and apart, from runs that aren't among those timed here. Atoms count as bonded within 1.22 times the sum of their covalent radii plus 0.1 Å, and hollows of different stacking aren't told apart.", "search": "The learned potential PET-MAD began 18 scans and 40 guesses with the bonds half made, and refined the lowest, which it also tried at 24 other places. Another learned potential climbed from 32 copies of the lowest tops. DFT tried 1 of the lowest paths, and a lower one may exist. Moves between sites and conformers are taken to be faster than the step. One calculator jumped between all these structures, which is the likely cause of any warning on its trajectory's energy.", "known_errors": ["Against 15 barriers of small molecules on Ru, Rh, Ir and NiAl, derived from measurements (three are those of functionals that match molecular beams, one of them RPBE), the mean absolute error was 0.41 eV (46% of the mean size) in rev-vdW-DF2, 0.50 (55%) in r²SCAN+rVV10, 0.35 (39%) in optB88-vdW and 0.16 (18%) in RPBE. On average rev-vdW-DF2 put the 7 from the gas 0.56 eV (77%) too low, the 5 splittings on the surface 0.29 eV (31%) too low and the 3 recombinations 0.28 eV (22%) too high. In rev-vdW-DF2, 29 differences between them of over 0.2 eV (0.87 on average) were 58% off, and 86% had the right sign. So rev-vdW-DF2 missed our pass mark (0.2 eV and 25%, with differences under 50% off and 85% right in sign). RPBE met it. Trends between faces are barely tested. No measured case had a halogen, a precursor or a large ligand, or was on Mo or a silicide.", "A random 162 steps were searched again on PET-MAD alone, about three times as hard and from another seed. In rev-vdW-DF2 its top was over 0.1 eV lower (about 14% of a typical barrier) in 24, and that much higher in 11. Only 10 of the lower ones were converged saddles that lead to the products, and those were at most 0.5 eV lower.", "As a test of the program alone, VASP made r²SCAN+rVV10 single points on the same structures for 1099 steps of smaller fragments without spin. Its barriers differed from our DFT code's by a mean 0.004 eV (0.6% of their mean size), and by at most 0.03."], "outcome": "The top is a saddle that was converged on DFT's forces, with a negative curvature along its mode. DFT relaxations from its two sides gave the structures before and after it. Those could stop at 0.05 eV/Å, so either may be a shelf and no true minimum.", "top_above_the_reactants_eV": {"rev-vdW-DF2": 2.26, "r²SCAN+rVV10": 2.51, "optB88-vdW": 2.3, "RPBE": 2.27, "range": "0.25 eV, 11% of their mean size (0.25 eV without RPBE)"}, "reaction_energy_eV": {"rev-vdW-DF2": 2.15, "r²SCAN+rVV10": 2.42, "optB88-vdW": 2.15, "RPBE": 2.02, "range": "0.40 eV, 18% of their mean size (0.27 eV without RPBE)", "signs": "agree"}, "rates": {"about": "By transition-state theory, at kT/h over the highest in free energy of the top and the two sides, with no tunnelling, diffusion or count of equivalent paths. Where two fragments meet, a constant is per site, and is to be multiplied by both coverages. The adsorbate's atoms vibrate harmonically on a rigid slab, with imaginary modes and those under 50 cm⁻¹ raised to that, which understates the entropy of what is loosely bound.", "°C": [200, 300, 400], "forward": {"rev-vdW-DF2_zero_point_change_to_the_top_eV": -0.03, "rev-vdW-DF2_prefactor_over_the_top_at_300_°C_per_s": "1.0e+13", "log10_rate_constant_per_s": {"rev-vdW-DF2": [-10.8, -6.6, -3.7], "r²SCAN+rVV10": [-13.5, -8.8, -5.5], "optB88-vdW": [-11.3, -7.0, -4.0], "RPBE": [-10.9, -6.7, -3.7], "range": [2.7, 2.2, 1.8], "range_without_RPBE": [2.7, 2.2, 1.8]}}, "backward": {"rev-vdW-DF2_zero_point_change_to_the_top_eV": -0.04, "rev-vdW-DF2_prefactor_over_the_top_at_300_°C_per_s": "3.9e+10", "log10_rate_constant_per_s": {"rev-vdW-DF2": [10.0, 10.0, 10.1], "r²SCAN+rVV10": [10.2, 10.2, 10.2], "optB88-vdW": [9.5, 9.6, 9.7], "RPBE": [8.5, 8.8, 9.0], "range": [1.7, 1.4, 1.2], "range_without_RPBE": [0.7, 0.6, 0.5]}}}, "in_rev-vdW-DF2": {"apart": {"SiF*": "Si to 4 Ir", "H*": "H to 2 Ir", "HF*": "no bond to the slab", "Si*": "Si to 4 Ir"}, "along_the_path": {"before": {"eV_against_the_top_on_the_structures_mesh": -2.14, "parting_F1–Si2_Å": 1.6, "forming_F1–H3_Å": 3.1, "bonded": "Si to 4 Ir; H to 1 Ir"}, "top": {"eV_against_the_top_on_the_structures_mesh": 0.0, "parting_F1–Si2_Å": 2.0, "forming_F1–H3_Å": 1.07, "bonded": "Si to 4 Ir"}, "after": {"eV_against_the_top_on_the_structures_mesh": -0.14, "parting_F1–Si2_Å": 4.05, "forming_F1–H3_Å": 0.95, "bonded": "Si to 4 Ir"}}, "at_the_top": {"bonds_to_the_slab_Å": {"Si2–Ir(s)": [2.38, 2.38, 2.38, 2.4]}, "own_bonds_Å": {"F1–Si2": 2.0, "F1–H3": 1.07}, "bader_charge_e": 1.04, "bader_charges_e": {"F1": -0.74, "Si2": 1.24, "H3": 0.55}, "work_function_eV": {"clean": 5.81, "with_it": 5.63}, "d_band_centre_of_the_bonded_atoms_when_clean_eV": -2.02, "largest_move_of_a_slab_atom_Å": 0.1, "wavenumbers_cm-1": "418i 78 129 284 296 306 635 675 1741", "structure_Å": "F1 0.00 0.00 2.99; Si2 -0.85 0.85 1.39; H3 0.52 -0.52 2.21; Ir(s) -2.23 -0.56 0.06; Ir(s) -2.25 2.25 0.07; Ir(s) 0.57 -0.56 0.06; Ir(s) 0.56 2.24 0.06"}}, "run_times": ["a search for a fragment's poses with the learned potential PET-MAD (82 atoms): 105 s on 16 vCPUs (AMD EPYC).", "a search for a step's saddles with the learned potential PET-MAD (83 atoms): 1,564 s on 16 vCPUs (Intel Xeon).", "rev-vdW-DF2 search for a saddle and its ends in our DFT code, with the learned potential PET-MAD choosing the steps (83 atoms): 670 s on 16 vCPUs (AMD EPYC).", "rev-vdW-DF2 relaxation of a slab in our DFT code (80 atoms): 58 s on 16 vCPUs (Intel Xeon).", "rev-vdW-DF2 single point on a slab in our DFT code, with a search for lower electronic states, 3 runs (80 to 83 atoms): 29 to 641 s each on 16 vCPUs (AMD EPYC, Intel Xeon).", "r²SCAN+rVV10 single point on a slab in our DFT code, with a search for lower electronic states, 2 runs (80 to 83 atoms): 193 to 296 s each on 16 vCPUs (AMD EPYC).", "optB88-vdW single point on a slab in our DFT code, with a search for lower electronic states, 2 runs (80 to 83 atoms): 49 to 79 s each on 16 vCPUs (AMD EPYC).", "RPBE single point on a slab in our DFT code, with a search for lower electronic states, 2 runs (80 to 83 atoms): 56 to 66 s each on 16 vCPUs (AMD EPYC, Intel Xeon).", "searches for saddles and their ends with a learned potential, and not DFT (83 atoms): 24 s on one shared H100.", "rev-vdW-DF2 force constants of an adsorbate by finite differences in our DFT code (83 atoms): 394 s on 16 vCPUs (Intel Xeon)."]}